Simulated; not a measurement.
{"property": "hyperfine couplings of a paramagnetic defect, as ESR and ENDOR would see them", "host": "zinc-blende InP", "formula": "InP", "defect": "Re on a site of In", "symbol": "Re_In", "charge": 1, "spin_S": "1/2", "method": "HSE06 in the plane-wave PAW program VASP 6.6.1 (a patched build), in a supercell at a fixed spin. The starting structure and the spin came from an earlier search over sites, shapes and spins, in r²SCAN and HSE06 in our DFT code.", "no_result": "Its calculation didn't finish. So it has no couplings here, which says nothing of the real defect's.", "run_times": ["an HSE06 relaxation and hyperfine couplings in VASP, with no result as it passed its time limit: 60,004 s on 32 vCPUs (Intel Xeon)."]}